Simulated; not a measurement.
{"formula": "Ir3Si5", "space_group": "P2_1/c", "property": "point defect", "of": {"defect": "interstitial H"}, "method": {"name": "HSE06 supercell at one k-point, with the atoms held where r²SCAN left them after a search in PBEsol, and corrected for its size", "program": "VASP 6.6.1, with our DFT code for the band gap and the permittivities, and pydefect 0.10.1 for the correction", "known_error": "Hydrogen's levels were 0.09 eV from measured ones on average in eight semiconductors."}, "notes": ["Charges from +1 to −1 were calculated, in a supercell of 128 atoms whose images lie 11.6 Å apart. There, at one mean-value k-point, away from Γ, VASP relaxed 14 defect structures with PBEsol, and then, with r²SCAN, the best at each charge that the defect held. A relaxation stops, often at its first step in the second functional, once it is predicted to gain under 4 meV more in the first or 8 meV in the second, and that gain is counted. One that runs out of steps may have up to 50 meV left. The size correction (after Kumagai and Oba) uses a static permittivity of 29 to 33 by axis.", "Only its likeliest places were calculated, so a lower one may have been missed. Only the nearest neighbours are listed, so longer bonds may be left out.", "The remaining notes are on the crystal's structure and ground state.", "In an intermetallic compound, boride, carbide or silicide of a transition metal, the gap in r²SCAN can be too wide as well as too narrow."], "structure": {"cell": {"a": 6.427, "b": 14.223, "c": 11.563, "beta": 116.51}, "sites": [["Ir", "4e", 0.0491, 0.2475, 0.2557], ["Ir", "4e", 0.0801, 0.5432, 0.2725], ["Ir", "4e", 0.2332, 0.6642, 0.9941], ["Ir", "4e", 0.236, 0.6662, 0.6329], ["Ir", "4e", 0.4283, 0.0983, 0.1111], ["Ir", "4e", 0.4324, 0.0933, 0.6033], ["Si", "4e", 0.0482, 0.1495, 0.0912], ["Si", "4e", 0.0732, 0.1573, 0.4316], ["Si", "4e", 0.1339, 0.1094, 0.6716], ["Si", "4e", 0.1387, 0.1133, 0.8912], ["Si", "4e", 0.2569, 0.5105, 0.924], ["Si", "4e", 0.2587, 0.5123, 0.7052], ["Si", "4e", 0.328, 0.5566, 0.165], ["Si", "4e", 0.3507, 0.5627, 0.5086], ["Si", "4e", 0.3827, 0.7482, 0.8562], ["Si", "4e", 0.4473, 0.2197, 0.3066]], "relaxed_in": "r²SCAN", "starting_structure": "a calculated one from the Materials Project"}, "values": {"host_band_gap_eV": 1.5, "stable_charges": [1, -1], "transition_levels": [{"charges": "+1/-1", "above_valence_band_eV": 1.2, "below_conduction_band_eV": 0.3}]}, "ground_state": {"method": "r²SCAN", "program": "our DFT code", "energy_above_hull_meV_per_atom": 0, "magnetic_order": "none"}, "notes_on_the_results": {"notes": ["VASP then ran HSE06 on three of the defect's structures and on the perfect cell, with the atoms held. Those are the states that were stable in r²SCAN or might become so, and the hybrid hasn't tested any other charge. The valence-band top is the perfect cell's highest level, moved by r²SCAN's step from its k-point to the true top, and the gap of 1.5 eV is HSE06's by our DFT code. These values leave out spin–orbit coupling, which narrows the ground state's gap by 0.06 eV.", "As the Fermi level rises through the gap, the defect's charge goes from +1 to −1. (+1/−1) lies 1.20 eV above the valence-band top and 0.30 eV below the conduction-band bottom. It takes more than one electron at once (negative U), and there the charge 0 lies 0.27 eV higher by a hydrogen-like estimate.", "Counting from the valence-band top, the study from r²SCAN's energies, in the same gap, has (+1/−1) at 1.28 eV.", "At a charge of +1, it has 2 Ir at 1.76 to 1.85 Å and 1 Si at 1.91 Å. At a charge of −1, it has 6 Si at 2.03 to 2.37 Å."]}, "run_times": {"this_property": ["Our DFT code, r²SCAN single point (64 atoms, 12 k-points): 14 s on 16 vCPUs (AMD EPYC).", "Our DFT code, HSE06 single point with band energies (64 atoms, 6 k-points, bands at 3 k-points): 5.0 min on 32 vCPUs (AMD EPYC).", "Our DFT code, r²SCAN single point with band energies (64 atoms, 24 k-points, bands at 4 k-points): 25 s on 16 vCPUs (AMD EPYC).", "Our DFT code, r²SCAN DFPT Γ-point phonons, permittivity and Born charges with their ground state (64 atoms, 36 k-points, further k-points of its own for the field's response): 37 min on 16 vCPUs (AMD EPYC).", "pydefect, finite-size charge corrections, 16 runs: 2 to 3 s each on 4 vCPUs, summing to 40 s.", "Its runs, timed or not, include those on the perfect crystal, and the semilocal search for the defect's structures."]}}